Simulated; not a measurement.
{"formula": "K4CePu3S8", "space_group": "R-3m", "property": "refractive index and optical absorption", "method": {"name": "r²SCAN+rVV10 by independent particles, moved to HSE06's gap, without excitons, local fields, phonons or spin–orbit coupling", "program": "dft", "known_error": "We have no test on magnets, and in our tests on 54 other crystals with direct gaps over 1.2 eV, it missed the refractive index measured below the gap by 3% on average."}, "notes": ["Spin–orbit coupling, which is left out, splits a partly filled f shell, and may change the gap and this spectrum markedly.", "The onsets share the error of HSE06's gap. We have no test on such magnets, and in our tests on four magnetic dioxides of actinides HSE06 missed the measured gap by 0.3 eV on average.", "Coordinates of k are in the reciprocal axes of the conventional cell.", "The remaining notes are on the crystal's structure and ground state.", "r²SCAN leaves the 4f electron of trivalent Ce at the Fermi level, which can make an insulator a metal. A partly filled 4f shell has several states in r²SCAN, and a calculation can end in one that is up to 0.1 eV per atom above the lowest.", "A partly filled 5f shell has several states in r²SCAN, and a calculation can end in one that is up to 0.1 eV per atom above the lowest, with another gap and another ranking of the magnetic orders.", "r²SCAN puts the filled 5f levels of plutonium too high and the empty ones too low, so the real gap may be much wider than r²SCAN's.", "r²SCAN+rVV10 can choose the wrong magnetic order, or give one to a crystal that really has none."], "caution": "Some of these results are doubtful; see the notes after them.", "structure": {"cell": {"a": 8.316, "c": 21.691}, "sites": [["K", "3a", 0, 0, 0], ["K", "9e", 0.5, 0, 0], ["Ce", "3b", 0, 0, 0.5], ["Pu", "9d", 0.5, 0, 0.5], ["S", "6c", 0, 0, 0.2347], ["S", "18h", 0.1652, 0.8348, 0.0974]], "relaxed_in": "r²SCAN+rVV10", "starting_structure": "a calculated one from the Alexandria database"}, "values": {"refractive_index_at_long_wavelengths": 2.15, "electronic_permittivity": 4.62, "refractive_index_at_589_nm": 2.28, "refractive_index_at_589_nm_by_polarisation": {"across c": 2.39, "along c": 2.05}, "birefringence_at_long_wavelengths": 0.234, "birefringence_at_589_nm": 0.344, "abbe_number": null, "onset_of_direct_absorption_at_1_per_μm_eV": 2.37, "onset_above_band_gap_eV": 0.0, "onset_of_direct_absorption_at_10_per_μm_eV": 3.08, "direct_absorption_at_589_nm_per_μm": 0, "efficiency_of_an_ideal_solar_cell_0.5_μm_thick_by_direct_absorption_percent": 12.4}, "ground_state": {"method": "r²SCAN+rVV10", "program": "dft", "energy_above_hull_meV_per_atom": 0, "magnetic_order": "ferromagnetic", "kind_of_order_is_decided_in_this_method": false}, "notes_on_the_results": {"notes": ["Every transition is moved up by 1.99 eV, which makes the least direct gap 2.37 eV, as in HSE06. That is also its band gap. The calculated cell is nearly 4 copies of a smaller one, whose bands it folds together, so the least direct gap here may be an indirect gap of that smaller cell.", "The transition across r²SCAN+rVV10's least direct gap, at the zone-boundary point k = (0, 0.5, 1) in this cell's folded zone, is forbidden or nearly so: its Kane energy 2|p|²/m is under 0.01 eV. No transition at that point up to 3.0 eV higher has a mean Kane energy of 1 eV.", "Some polarisation reaches 1 per μm at 2.37 eV, but from 2.72 to 2.89 eV none does, and only at 2.97 eV do they all. By axis, it is first reached at 2.37 eV across c and 2.97 eV along c. In between, the strongest absorption falls back to 0.23 per μm, at 2.86 eV.", "Up to 9 eV, the mean ε₂, smoothed by 0.1 eV, has peaks of 0.57 at 2.6 eV, 2.8 at 3.4 eV, 1.9 at 4.5 eV and 4.9 at 7.2 eV.", "The mean index rises by 0.1633 from 656 to 486 nm, for an Abbe number of 7.9, which doesn't count, since the crystal absorbs at or near those wavelengths.", "Sunlight (AM1.5G) offers 7.9 mA/cm² above the band gap of 2.37 eV, of which a film 500 nm thick on a mirror, with no reflection at its front, absorbs 6.5. With only the radiative loss of a perfect absorber with that gap, a film's efficiency would be 12.4%. That is as uncertain as the absorption near the edge.", "The shift exceeds the gap that it corrects, so the strength of the absorption near the edge is uncertain. Where that absorption is strong, the index is uncertain too, even at long wavelengths. In a magnet one shift for all transitions is crude, and those within an ion's own shell, which colour many such crystals, are missing. With Pu, spin–orbit coupling could lower the edge by anything from almost nothing to about 1.2 eV, and no value from this spectrum is corrected for that. If p, d or f levels of Pu form a band edge, spin–orbit coupling mixes them, which can brighten a weak or forbidden transition, though not one that parity forbids, and can shrink the spread between polarisations. r²SCAN+rVV10 misplaces the f levels of Ce and Pu, so the transitions from or to them are unreliable.", "A weaker band lies below the main absorption, and the onset at 1 per μm may be either's.", "The remaining notes are on the crystal's structure and ground state.", "The ground state's moments on plutonium are the spins alone, without the orbital moments that spin–orbit coupling brings. The real moments on plutonium, and their order, may be quite different, or they may vanish.", "The magnetic order is undecided, since the lowest states are too close to rank with confidence."]}, "run_times": {"this_property": ["HSE06 single point with band energies, 2 runs (16 atoms, 16 k-points, bands at 2 k-points, spin-polarised): 3.9 to 5.2 min each on 16 vCPUs (AMD EPYC).", "PBEsol+U single point, 2 runs (16 atoms, 9 k-points, spin-polarised): 19 to 28 s each on 4 vCPUs (AMD EPYC).", "PBEsol+U search for the lowest filling of the orbitals (16 atoms, 9 k-points, spin-polarised, light settings): 83 s on 4 vCPUs (AMD EPYC).", "r²SCAN+rVV10 single point with independent-particle optics, 2 runs (16 atoms, 98 k-points, spin-polarised): 72 s (1 k-point for the optics, 69 empty bands) and 8.8 min (126 empty bands, k·p interpolation between the k-points) on 16 vCPUs (AMD EPYC).", "Together these used 5.3 vCPU-hours."]}}